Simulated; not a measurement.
{"formula": "SmScO3", "space_group": "Pnma", "property": "the electronic and static permittivities, Born charges and optical vibrations at Γ", "method": {"name": "the dielectric response, starting from the crystal as relaxed in HSE06", "program": "our DFT code", "run_in": "HSE06", "by_quantity": ["birefringence: HSE06, of the electrons alone, at long wavelengths; in size", "refractive index: HSE06, of the electrons alone, at long wavelengths"], "in_general": "Perturbation theory gives the electronic permittivity and, except in most magnets, the Born charges. Where it can't take the ground state's functional, another stands in. Harmonic vibrations give the ions' part. Against measurements, r²SCAN's electronic permittivity was typically 5% off (HSE06's 2%), at worst 31% high or 66% low, and the top frequency 3%. Across 120 crystals, r²SCAN's static permittivity was typically 4% off below 20, and 21% above. Our DFT code gives the electrons' response and force constants. A repeat uses VASP. Our own scripts take slopes where runs give only forces or Berry phases, impose symmetry and sum rules, find the modes, and apply Gonze and Lee's formulas.", "caveats": ["Our DFT code calculated the response to a field and the vibrations at Γ by perturbation theory in HSE06, for the relaxed crystal. The force constants come from a coarser k-mesh than usual, and are corrected by the change that r²SCAN shows between the two. The field's k-mesh was a little too coarse. So the response is corrected by two thirds of the change that r²SCAN shows from that mesh to a converged one, since HSE06's electronic permittivity changed by about that share in our tests.", "Our PAW files hold the 4f electrons of Sm in the core, as those of a trivalent ion, so its 4f moments and levels are left out unless a method treats that shell by name."]}, "values": {"electronic_permittivity": 4.19, "static_permittivity": 23.4, "refractive_index": 2.046, "birefringence": 0.051, "lowest_optical_vibration_at_Γ_in_cm⁻¹": 88, "highest_vibration_at_Γ_without_the_longitudinal_shift_in_cm⁻¹": 673, "highest_vibration_at_Γ_with_the_longitudinal_shift_in_cm⁻¹": 683}, "structure": {"cell": {"a": 5.76, "b": 7.967, "c": 5.508}, "sites": [["Sm", "4c", 0.0592, 0.25, 0.4822], ["Sc", "4a", 0, 0, 0], ["O", "4c", 0.4532, 0.25, 0.617], ["O", "8d", 0.198, 0.5618, 0.6964]], "relaxed_in": "HSE06", "starting_structure": "a measured one from the Crystallography Open Database"}, "notes_on_the_results": {"notes": ["Our DFT code calculated the response to a field and the vibrations at Γ by perturbation theory in HSE06, for the relaxed crystal. The force constants come from a coarser k-mesh than usual, and are corrected by the change that r²SCAN shows between the two. The field's k-mesh was a little too coarse. So the response is corrected by two thirds of the change that r²SCAN shows from that mesh to a converged one, since HSE06's electronic permittivity changed by about that share in our tests. Uncorrected, its mean is 4.16.", "Electronic permittivity ε∞, with the ions held: 4.23 along a, 4.06 along b and 4.27 along c, with a mean of 4.19. Well below the gap and above the vibrations, the mean gives a refractive index of 2.046, and the birefringence is 0.051.", "Born charges in e, as means over directions: Sm +3.88 (principal values +3.56, +3.87 and +4.22), Sc +3.88, O1 −2.60 (principal values −2.99, −2.87 and −1.96), O2 −2.58 (principal values −3.18, −2.43 and −2.13).", "Static permittivity, with the ions free and the cell held: 20.5 along a, 25.7 along b and 24.1 along c, with a mean of 23.4. Of the 19.2 that the ions add to the mean, 4.29 comes from the vibration at 134 cm⁻¹ (kinetic energy 67% O, 21% Sm and 12% Sc), 3.40 from that at 170 cm⁻¹ (54% O, 30% Sm and 16% Sc) and 1.87 from that at 198 cm⁻¹ (41% O, 34% Sm and 25% Sc). The lowest vibration that adds 0.1 or more is at 103 cm⁻¹ (82% Sm and 13% Sc), and adds 0.24. The polar vibrations' mean frequency, weighted by what each adds and taken over inverse squares, is 190 cm⁻¹.", "Optical vibrations at Γ, without the longitudinal shift, run from 88 to 673 cm⁻¹, and number 57. The lowest one's kinetic energy is 78% Sm and 16% O, and the highest one's 100% O. With the field that a long polar wave brings, the highest frequency in any direction is 683 cm⁻¹, and that vibration's kinetic energy is 76% O and 20% Sc."]}, "run_times": {"this_calculation": ["Our DFT code, HSE06 DFPT Γ-point phonons with their ground state (20 atoms, 3×3×3 k-mesh): 17 min on 16 vCPUs (AMD EPYC).", "Our DFT code, r²SCAN DFPT Γ-point phonons with their ground state, 2 runs (20 atoms): 2.0 min (36 k-points) and 2.6 min (3×3×3 k-mesh) on 16 vCPUs (AMD EPYC).", "Our DFT code, HSE06 single point (20 atoms, 12 k-points): 41 s on 16 vCPUs (Intel Xeon).", "Our DFT code, HSE06 DFPT permittivity and Born charges with their ground state (20 atoms, 12 k-points): 3.7 min on 16 vCPUs (AMD EPYC).", "Our DFT code, r²SCAN DFPT permittivity and Born charges with their ground state (20 atoms, 12 k-points): 60 s on 4 vCPUs (AMD EPYC).", "Our DFT code, r²SCAN DFPT permittivity and Born charges with their ground state (20 atoms, 36 k-points, 144-point k-mesh for the field's response in a reduced basis): 87 s on 16 vCPUs (AMD EPYC).", "Together these used 7.3 vCPU-hours."]}}